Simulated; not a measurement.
{"formula": "SnTaV3O12", "space_group": "R3c", "property": "band gap under pressure", "method": {"name": "r²SCAN, from cells of slightly less and more volume with the shape and atoms relaxed, at 0 K", "program": "dft", "known_error": "In our tests of r²SCAN on nine mostly stiff crystals without moments, the gap's dE/d ln V was on average 1.0 eV from the measured one and its dE/dP 7 meV per GPa, though a soft crystal's error per GPa can be many times that."}, "notes": ["The slopes leave out spin–orbit coupling, which can change them.", "The remaining notes are on the crystal's structure and ground state.", "In our tests on thirteen oxides of pentavalent V, the gap in r²SCAN was from 13% narrower than the measured one to 30% wider, and more often wider."], "caution": "Some of these results are doubtful; see the notes after them.", "values": {"gap_slope_with_pressure_meV_per_GPa": 10.6, "gap_slope_with_log_volume_eV": -0.65, "least_direct_gap_slope_with_log_volume_eV": -1.98, "hydrostatic_bulk_modulus_GPa": 61.2}, "structure": {"cell": {"a": 9.192, "c": 23.598}, "sites": [["Sn", "6a", 0, 0, 0.0003], ["Ta", "6a", 0, 0, 0.2175], ["V", "18b", 0.0515, 0.3867, 0.2743], ["O", "18b", 0.032, 0.1904, 0.2616], ["O", "18b", 0.0389, 0.1976, 0.5501], ["O", "18b", 0.171, 0.473, 0.6177], ["O", "18b", 0.1777, 0.4791, 0.3315]], "relaxed_in": "r²SCAN", "starting_structure": "a guess, made by putting other elements into another crystal's structure, and relaxing or resizing it with learned potentials"}, "ground_state": {"method": "r²SCAN", "program": "dft", "energy_above_hull_meV_per_atom": 0, "band_gap_eV": 3.0, "band_gap_with_spin_orbit_eV": 3.0, "magnetic_order": "none"}, "notes_on_the_results": {"notes": ["With 2% less and more volume (steps of 0.02 in ln V), and the shape and atoms relaxed, the pressure changes by +0.97 and −1.47 GPa, which is a bulk modulus of 61.2 GPa. Each 1% of volume changes a by −0.04% and c by 1.08%.", "The r²SCAN gap changes by +10 meV when squeezed and by −16 meV when stretched, so dE/d ln V is −0.65 eV and dE/dP is 10.6 meV per GPa. The two sides differ, so that slope is rough.", "The least direct gap changes by +36 meV when squeezed and by −43 meV when stretched, so its dE/d ln V is −1.98 eV and its dE/dP is 32.3 meV per GPa.", "Its elastic constants didn't settle whether the structure is mechanically stable, and these results are for it with its symmetry kept.", "A slope of under 1 eV in the volume is within the method's error, so even its sign is unsure."]}, "run_times": {"this_property": ["r²SCAN relaxation in a fixed cell, 7 runs (34 atoms, 4×4×4 k-mesh): from 27 s (4 steps) to 43 s (6 steps) on 16 vCPUs (AMD EPYC), summing to 4.5 min.", "r²SCAN single point with band energies, 3 runs (34 atoms, 16 k-points, bands at 24 k-points): 16 s each on 16 vCPUs (AMD EPYC), summing to 48 s.", "Together these used 84 vCPU-minutes."]}}